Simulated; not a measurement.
{"formula": "LaPdAl2Ge", "space_group": "I4mm", "property": "relaxed structure and formation energy", "method": {"name": "r²SCAN", "program": "dft", "known_error": "On alloys and other crystals with few anions or none in our tests, it missed measured formation enthalpies by 0.05 eV per atom and volumes by 1.5% on average. Its competing phases and elements may have used one too. Put on one zero, their energies agreed within 0.13 meV per atom in nine of ten, but about one magnetic run in fifty ended in another state."}, "notes": ["A learned potential took the relaxation's first steps, and DFT finished it. No distortion of lower symmetry was looked for, except any that an order of spins or orbitals brings, so the crystal may be unstable against one.", "The hull is built from a list of measured and predicted phases of these elements, in the same method. Most of those were relaxed by a learned potential and then loosely by DFT, which in a few left the potential's cell as it was.", "In our tests the cohesive energies of 22 transition metals missed by 0.4 eV per atom on average, and a compound carries its elements' errors in proportion.", "The states at the Fermi level are averaged over about 0.1 eV.", "Our list of phases has no other structure of this formula, so none was compared."], "values": {"formation_energy_eV_per_atom": -0.876, "energy_above_hull_meV_per_atom": 0, "cohesive_energy_eV_per_atom": 4.7, "band_gap_eV": 0.0, "states_at_fermi_level_per_eV_per_atom": 0.26, "unenhanced_sommerfeld_coefficient_mJ_per_K2_per_mol_of_atoms": 0.62, "density_g_per_cm3": 6.18, "volume_Å3_per_atom": 20.0, "magnetic_order": "none", "dimensions_of_bonding": 3, "is_polar": true, "nearest_neighbours_Å": {"Pd–Al": 2.46, "Pd–Ge": 2.52, "La–Ge": 3.15}, "neighbours": {"La": "4 Ge at 3.15 Å, 8 Al (4 at 3.38 and 4 at 3.57 Å) and 4 Pd at 3.44 Å", "Pd": "4 Al at 2.46 Å, 1 Ge at 2.52 Å and 4 La at 3.44 Å", "Al": "2 Pd at 2.46 Å (121° apart), 2 Ge at 2.75 Å, 4 Al at 3.02 Å and 4 La (2 at 3.38 and 2 at 3.57 Å) [distorted cuboctahedron]", "Ge": "1 Pd at 2.52 Å, 4 Al at 2.75 Å and 4 La at 3.15 Å"}, "lowest_mixture_of_other_formulas": [{"formula": "LaAlGe", "space_group": "I4_1md", "share_of_atoms": 0.6, "formation_energy_eV_per_atom": -0.803, "structure_is_from": "the Materials Project"}, {"formula": "PdAl", "space_group": "P2_13", "share_of_atoms": 0.4, "formation_energy_eV_per_atom": -0.926, "structure_is_from": "the Materials Project"}], "energy_above_that_mixture_meV_per_atom": -24}, "structure": {"cell": {"a": 4.277, "c": 10.934}, "sites": [["La", "2a", 0, 0, 0], ["Pd", "2a", 0, 0, 0.3498], ["Al", "4b", 0, 0.5, 0.2389], ["Ge", "2a", 0, 0, 0.5805]], "relaxed_in": "r²SCAN", "before_relaxation": {"source": "a guess, made by putting other elements into another crystal's structure, and relaxing or resizing it with learned potentials", "space_group": "I4mm", "cell": {"a": 4.294, "c": 10.801}, "sites": [["La", "2a", 0, 0, 0], ["Pd", "2a", 0, 0, 0.3569], ["Al", "4b", 0, 0.5, 0.2443], ["Ge", "2a", 0, 0, 0.5889]]}}, "notes_on_the_results": {"notes": ["The formation energy is relative to double hcp La, fcc Pd (ferromagnetic in r²SCAN, unlike the real metal; the moments lower it by about 10 meV per atom), fcc Al and diamond Ge.", "The relaxed crystal is itself among the listed phases, one built by analogy with a form of LaPtAl₂Ge.", "No lower state came from starting with parallel or opposed spins."]}, "run_times": {"relaxation_and_ground_state": ["The learned potential PET-MAD, first guess at the structure, which DFT may not use (5 atoms): 12 s on 4 vCPUs (AMD EPYC).", "r²SCAN single point, 10 runs: from 7 s (5 atoms, 400 k-points, light settings) to 28 s (10 atoms, 196 k-points, spin-polarised, light settings) on 4 vCPUs (AMD EPYC), summing to 2.4 min.", "r²SCAN single point (10 atoms, 256 k-points, spin-polarised, light settings): 16 s on 16 vCPUs (AMD EPYC).", "r²SCAN relaxation (5 atoms, 400 k-points, 6 steps): 16 s on 4 vCPUs (AMD EPYC).", "r²SCAN single point with band energies (5 atoms, 512 k-points, bands at 199 k-points): 17 s on 4 vCPUs (AMD EPYC).", "Together these used 17 vCPU-minutes."]}}